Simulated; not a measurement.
{"formula": "La2ZnMnO6", "space_group": "R-3", "property": "refractive index and optical absorption", "method": {"name": "r²SCAN+U by independent particles, moved to HSE06's gap, without excitons, local fields, phonons or spin–orbit coupling", "program": "dft", "known_error": "We have no test on magnets, and in our tests on 54 other crystals with direct gaps over 1.2 eV, it missed the refractive index measured below the gap by 3% on average."}, "notes": ["In a magnet one shift for all transitions is crude, and those within an ion's own shell, which colour many such crystals, are missing. r²SCAN+U misplaces the f levels of La, so the transitions from or to them are unreliable.", "The onsets share the error of HSE06's gap. In our tests on 44 magnetic insulators of 3d metals, HSE06 missed the measured gap, mostly an edge of absorption, by 0.7 eV on average, and was usually too wide.", "The remaining notes are on the crystal's structure and ground state.", "In our tests on oxides, the gap in r²SCAN with a U missed measured ones by 0.5 eV on average, and was about as often too wide as too narrow.", "r²SCAN+U can choose the wrong magnetic order, or give one to a crystal that really has none."], "values": {"refractive_index_at_long_wavelengths": 2.3, "electronic_permittivity": 5.29, "refractive_index_at_589_nm": 2.4, "refractive_index_at_589_nm_by_polarisation": {"across c": 2.42, "along c": 2.36}, "birefringence_at_long_wavelengths": 0.052, "birefringence_at_589_nm": 0.058, "abbe_number": 17, "onset_of_direct_absorption_at_1_per_μm_eV": 3.6, "onset_above_band_gap_eV": 0.01, "onset_of_direct_absorption_at_10_per_μm_eV": 3.86, "direct_absorption_at_589_nm_per_μm": 0, "efficiency_of_an_ideal_solar_cell_0.5_μm_thick_by_direct_absorption_percent": 0.9}, "structure": {"cell": {"a": 5.551, "c": 13.277}, "sites": [["La", "6c", 0, 0, 0.2505], ["Zn", "3a", 0, 0, 0], ["Mn", "3b", 0, 0, 0.5], ["O", "18f", 0.016, 0.4437, 0.2479]], "relaxed_in": "r²SCAN+U (U = 1.7 eV on Mn)", "starting_structure": "a calculated one from the Materials Project"}, "ground_state": {"method": "r²SCAN+U", "program": "dft", "energy_above_hull_meV_per_atom": 0, "magnetic_order": "antiferromagnetic"}, "notes_on_the_results": {"notes": ["Every transition is moved up by 1.11 eV, which makes the least direct gap 3.59 eV, as in HSE06. That is also its band gap.", "The transition across r²SCAN+U's least direct gap is weak: its Kane energy 2|p|²/m is 0.36 eV, as a mean over polarisations (0.47 across c and 0.14 along c). The first transition at that point whose mean Kane energy is 1 eV or more lies 0.72 eV higher.", "The polarisations' onsets lie close together: their spread, from where one reaches 1 per μm to where all do, is 0.06 eV.", "Up to 11 eV, the mean ε₂, smoothed by 0.1 eV, has peaks of 6.4 at 4.4 eV, 5.7 at 6.3 eV, 4.9 at 7.5 eV and 6.6 at 9.3 eV."]}, "run_times": {"this_property": ["HSE06 single point (20 atoms, 32 k-points, spin-polarised): 52 s on 16 vCPUs (Intel Xeon).", "r²SCAN+U single point with independent-particle optics (20 atoms, 200 k-points, 197 bands, k·p interpolation between the k-points, spin-polarised): 2.5 min on 16 vCPUs (Intel Xeon).", "r²SCAN+U single point with independent-particle optics (20 atoms, 200 k-points, 1 k-point for the optics, 86 empty bands, spin-polarised): 37 s on 16 vCPUs (Intel Xeon).", "Together these used 64 vCPU-minutes."]}}